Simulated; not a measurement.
{"formula": "CaCo3P2", "space_group": "C2/m", "property": "plasma frequency and Fermi velocity", "method": {"name": "r²SCAN", "program": "The DFT code and BoltzTraP2 26.3.1", "known_error": "In our tests on 28 metals, its plasma frequencies missed the measured ones by 13% in the median and were mostly too high, most of all in the magnets Fe and FeSn, at 1.7 and 2.6 times the measured."}, "notes": ["BoltzTraP2 interpolated the bands from 2576 irreducible k-points. The sums over the Fermi surface are at 300 K, without spin–orbit coupling. The plasma frequency is Drude's, unscreened. All electrons are taken to have one mean free path λ, which isn't calculated. Correlations that make electrons heavier are left out.", "These are the figures of the magnetic order that is given, and can change much with that order.", "The remaining notes are on the crystal's structure and ground state.", "r²SCAN puts the magnetic metals Cr, Fe and Co too low in energy beside many of their compounds, so one that has been made can seem unstable, most of all where that element is among its competing phases.", "r²SCAN can give a metal moments that are too large, or that the real one lacks, and can choose the wrong order."], "values": {"plasma_frequency_eV": 2.65, "rms_fermi_velocity_1e5_m_per_s": 3.29, "resistivity_times_mean_free_path_1e-16_ohm_m2": 25.0, "lowest_plasma_frequency_eV": 2.1, "highest_plasma_frequency_eV": 3.38, "resistivity_times_mean_free_path_along_best_axis_1e-16_ohm_m2": 16.6, "resistivity_times_mean_free_path_along_worst_axis_1e-16_ohm_m2": 35.2, "spin_polarisation_of_current_percent": 61}, "structure": {"cell": {"a": 14.29, "b": 3.677, "c": 6.825, "beta": 114.44}, "sites": [["Ca", "4i", 0.1534, 0, 0.0628], ["Co", "4i", 0.0398, 0, 0.3722], ["Co", "4i", 0.3177, 0, 0.5668], ["Co", "4i", 0.4118, 0, 0.3448], ["P", "4i", 0.1866, 0, 0.6548], ["P", "4i", 0.4789, 0, 0.8116]], "relaxed_in": "r²SCAN", "starting_structure": "a calculated one from the Alexandria database"}, "ground_state": {"method": "r²SCAN", "program": "dft", "energy_above_hull_meV_per_atom": 64, "magnetic_order": "ferromagnetic"}, "notes_on_the_results": {"notes": ["The plasma frequency is 3.38 eV along b, 2.28 at 19° from the normal to the bc plane and 2.10 at 19° from c, with a root mean square of 2.65.", "The resistivity times λ is 16.6 × 10⁻¹⁶ Ω m² along b, 32.0 at 16° from the normal to the bc plane and 35.2 at 16° from c, with a harmonic mean of 25.0.", "The mean plasma frequency is 2.37 eV for the majority spin and 1.17 eV for the minority spin, which add in squares. In these sums the two spins have 0.21 and 0.13 states per eV and atom, with root-mean-square velocities of 3.75 and 2.36 × 10⁵ m/s. With one relaxation time, the current's spin polarisation is 61%, in favour of the majority spin.", "The remaining notes are on the crystal's structure and ground state.", "Another structure of this formula, one from Alexandria in space group C2/m too but with its atoms arranged differently, lies 17 meV per atom below the crystal."]}, "run_times": {"this_property": ["r²SCAN single point with band energies, 12 runs (12 atoms, 768 k-points, spin-polarised): from 53 s (bands at 515 k-points) to 1.8 min (bands at 473 k-points) on 16 vCPUs (Intel Xeon), summing to 16 min.", "BoltzTraP2, band interpolation and Boltzmann transport, 4 runs (12 atoms, 14 bands): from 5 s (128 irreducible k-points) to 29 s (2,576 irreducible k-points) on 4 vCPUs (Intel Xeon), summing to 47 s.", "Together these used 4.2 vCPU-hours."]}}